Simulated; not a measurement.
{"formula": "HfCuSn", "space_group": "P6_3mc", "property": "relaxed structure and formation energy", "method": {"name": "r²SCAN", "program": "dft", "known_error": "On alloys and other crystals with few anions or none in our tests, it missed measured formation enthalpies by 0.05 eV per atom and volumes by 1.5% on average."}, "notes": ["A learned potential took the relaxation's first steps, and DFT finished it. No distortion of lower symmetry was looked for, except any that an order of spins or orbitals brings, so the crystal may be unstable against one.", "The values with spin–orbit coupling rest on a further run, with no atom moved. All the others leave it out.", "The hull is built from a list of measured and predicted phases of these elements, in the same method. Most of those were relaxed by a learned potential and then loosely by DFT, which in a few left the potential's cell as it was.", "In our tests the cohesive energies of 22 transition metals missed by 0.4 eV per atom on average, and a compound carries its elements' errors in proportion.", "The states at the Fermi level are averaged over about 0.1 eV.", "The formation energy is relative to hcp Hf, fcc Cu and grey Sn.", "r²SCAN puts grey tin, the reference for Sn, about 0.1 eV per atom too far below white tin, the metal (against the real difference in Mehl et al., arXiv:2010.07168). So a metal's formation energy can be about 0.1 eV too high for each Sn atom, as our fit to measured intermetallics also finds, with a wide scatter. That changes its energy above the hull only where elemental Sn is a competing phase."], "caution": "Some of these results are doubtful; see the notes after them.", "values": {"formation_energy_eV_per_atom": -0.292, "energy_above_hull_meV_per_atom": 0, "cohesive_energy_eV_per_atom": 4.8, "band_gap_eV": 0.0, "states_at_fermi_level_per_eV_per_atom": 0.33, "unenhanced_sommerfeld_coefficient_mJ_per_K2_per_mol_of_atoms": 0.77, "density_g_per_cm3": 10.88, "volume_Å3_per_atom": 18.35, "magnetic_order": "none", "formation_energy_with_spin_orbit_eV_per_atom": -0.291, "band_gap_with_spin_orbit_eV": 0.0, "states_at_fermi_level_with_spin_orbit_per_eV_per_atom": 0.31, "dimensions_of_bonding": 3, "is_polar": true, "nearest_neighbours_Å": {"Cu–Sn": 2.61, "Hf–Cu": 2.83}, "neighbours": {"Hf": "6 Cu (3 at 2.83 and 3 at 3.27 Å), 6 Sn (3 at 3.01 and 3 at 3.05 Å) and 2 Hf at 3.22 Å", "Cu": "4 Sn (3 at 2.61 and 1 at 2.76 Å) and 6 Hf (3 at 2.83 and 3 at 3.27 Å)", "Sn": "4 Cu (3 at 2.61 and 1 at 2.76 Å) and 6 Hf (3 at 3.01 and 3 at 3.05 Å)"}, "lowest_mixture_of_other_formulas": [{"formula": "Cu2HfSn", "space_group": "P6_3/mmc", "share_of_atoms": 0.64, "formation_energy_eV_per_atom": -0.222, "structure_is_from": "Alexandria"}, {"formula": "Hf10CuSn7", "space_group": "P-31m", "share_of_atoms": 0.24, "formation_energy_eV_per_atom": -0.442, "structure_is_from": "the Materials Project"}, {"formula": "HfSn2", "space_group": "P6_222", "share_of_atoms": 0.12, "formation_energy_eV_per_atom": -0.264, "structure_is_from": "the Materials Project"}], "energy_above_that_mixture_meV_per_atom": -12}, "structure": {"cell": {"a": 4.446, "c": 6.432}, "sites": [["Hf", "2a", 0, 0, 0], ["Cu", "2b", "1/3", "2/3", 0.1839], ["Sn", "2b", "1/3", "2/3", 0.7555]], "relaxed_in": "r²SCAN", "before_relaxation": {"source": "a calculated one from the Materials Project", "space_group": "P6_3mc", "cell": {"a": 4.448, "c": 6.412}, "sites": [["Hf", "2a", 0, 0, 0], ["Cu", "2b", "1/3", "2/3", 0.1816], ["Sn", "2b", "1/3", "2/3", 0.7554]]}}, "measured": ["The measured hardness is 3.46 GPa, a Vickers hardness, under 0.196 N, by microindentation, on an arc-melted polycrystal (Romaka et al., Physics and Chemistry of Solid State, 2024)."], "notes_on_the_results": {"notes": ["Another structure of this formula, one built by analogy with a form of ZrCuSn, in space group Pnma, lies 2 meV per atom above the crystal, which counts as a tie, and has nearly the same volume.", "The relaxed crystal is itself among the listed phases, one from the Materials Project, and the Materials Project or the COD lists a sample in its space group.", "No lower state came from starting with parallel spins."]}, "run_times": {"relaxation_and_ground_state": ["r²SCAN single point, 5 runs (6 atoms): from 7 s (384 k-points, light settings) to 36 s (384 k-points, spin-polarised, light settings) on 4 vCPUs, summing to 1.9 min.", "r²SCAN relaxation (6 atoms, 486 k-points, 6 steps): 81 s on 4 vCPUs (Intel Xeon 6975P-C).", "r²SCAN single point with band energies (6 atoms, 486 k-points, bands at 174 k-points): 54 s on 4 vCPUs (Intel Xeon 6975P-C).", "r²SCAN single point with density of states (6 atoms, 245 k-points, 1,960-point k-mesh for the density of states): 21 s on 4 vCPUs (AMD EPYC).", "r²SCAN+SOC single point with density of states (6 atoms, 245 k-points, 1,960-point k-mesh for the density of states): 38 s on 16 vCPUs (AMD EPYC).", "Together these used 28 vCPU-minutes."]}}